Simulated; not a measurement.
{"material": "amorphous SiO₂/largely crystalline HfO₂ with an oxide layer of 50% Li and 50% Mg", "family": "dipole layers between amorphous silica and largely crystalline hafnia", "design": {"dopant": "Li", "codopant": "Mg", "share": 50}, "added_cations_1e14_per_cm2": {"Li": 3.63, "Mg": 3.63}, "method": "Learned potentials made this structure. NEP89 quenched the two films, and PET-MAD relaxed them, and then, with every mass set to 25 u, melted the middle of the stack at 5000 K, held it at 3200 K for 4.5 ps, cooled it to 1400 K in 9 ps and then to 100 K, and relaxed it. r²SCAN at 500 eV (PAW, Γ point, dipole correction) then relaxed it for up to 12 steps, towards 0.12 eV/Å. Atoms tagged 0 stayed where the potentials put them, and those tagged 2 moved as one body. The undoped stacks' and crystalline oxides' values were calculated beforehand in the DFT code, with the same PAW files. A threshold shift is the vacuum step of a blank, which is the same stack with a layer of HfO₂, less this stack's.", "check_against_measurements": "This method missed its check: for six elements, differences between mean shifts were 0.32 V off, where 0.25 was allowed and predicting no change gives 0.44. That supports a large change's direction, and not its size. The other quantities are unchecked. No measured shift was compared for Li.", "limits": "There is no silicon channel, gate metal or fixed charge, and the layer was put at the interface by hand. The potentials have no explicit long-range electrostatics. PET-MAD's energies favour large dipoles more than r²SCAN's do, so it probably exaggerates differences between layers. The slab's free faces can set its gap. The melt's height is fixed by an assumed volume for each oxide, which the added thickness mostly repeats.", "note": "This is one small glass. Its step scatters from glass to glass by 0.6 to 1.2 V, depending on the layer, so only the mean of many is a prediction. A state's shares are as the DFT code divides it among the atoms, and another division would give other shares.", "zero_of_the_shifts": "The blank only adds HfO₂ to HfO₂, which should shift nothing, yet its vacuum step lies 0.26 ± 0.05 V from that of the stack with no layer, for an unknown cause. So the zero of these shifts is unsure by about that much, and those from the blank were mostly more negative than the measured ones.", "threshold_shift_of_all_cells_V": {"mean": -0.678, "standard_error": 0.085, "cells": 128, "mean_from_the_stack_with_no_layer": -0.414}, "r2SCAN": {"vacuum_step_hafnia_less_silica_eV": -1.857, "slab_gap_eV": 3.64, "highest_filled_state_shares": {"O": 0.93, "Si": 0.03, "Hf": 0.0, "Li": 0.04, "Mg": 0.0}, "lowest_empty_state_shares": {"O": 0.4, "Si": 0.0, "Hf": 0.6, "Li": 0.0, "Mg": 0.0}, "threshold_shift_V": 0.882, "largest_force_left_eV_per_angstrom": 0.052, "dopants": {"Li": {"effective_coordination_number": 3.13, "oxygen_bond_angstrom": 1.933, "share_of_its_oxygens_on_Si": 0.69, "share_of_its_oxygens_on_Hf": 0.38}, "Mg": {"effective_coordination_number": 4.36, "oxygen_bond_angstrom": 2.037, "share_of_its_oxygens_on_Si": 0.57, "share_of_its_oxygens_on_Hf": 0.5}}, "Si_O_Si_bridges": 42, "oxygens_on_one_Si": 12, "O_O_bonds": 0}, "structure_from_the_learned_potentials": {"cell_angstrom": [10.5, 10.5, 28.0], "elements": "O O O O O O Si O Si Si Si O O O O O Si Si Si O O O O O O Si Si Si O O O Si O O O O Si O O O O Si O O O O Si Si O O Si Si O O Si O O O O O Si Si Si Si O O O Si O O O Si O O Hf O O Hf O Hf O O O Hf O Hf O O O O Hf O Hf Hf Hf Hf O O O O O O Hf O O O Hf O Hf O O O O Hf O O Hf Hf O O O Hf O O Hf O Hf O O O Hf Hf O O O Hf Hf O O O O Hf O O Li Mg Li Mg O O Li Mg Mg Li O O O O", "tags": "10111001101101000101001001100010000101111001000010001111001111100101010121112212222122111221211121121122211112112222121221122112211122122111222111111111111111", "positions_angstrom": [[7.972, 2.295, 10.322], [5.072, 6.774, 6.61], [4.708, 3.096, 12.416], [7.489, 2.761, 12.935], [2.578, 7.498, 13.351], [7.881, 7.636, 6.272], [1.552, 8.604, 6.615], [7.801, 8.03, 10.908], [2.942, 5.473, 9.839], [4.148, 9.952, 6.447], [6.95, 8.813, 9.764], [3.468, 6.342, 11.154], [2.979, 3.093, 6.517], [0.932, 0.059, 13.093], [3.766, 5.393, 8.339], [9.77, 1.144, 8.704], [4.413, 2.364, 6.748], [4.983, 10.438, 11.285], [8.202, 1.289, 9.108], [2.839, 3.976, 10.575], [1.189, 4.68, 8.099], [5.832, 3.13, 6.44], [1.147, 1.951, 15.068], [2.469, 7.542, 7.479], [9.342, 5.638, 5.551], [2.441, 6.175, 12.468], [1.826, 1.198, 13.839], [9.357, 4.074, 5.998], [6.7, 7.83, 8.464], [0.802, 9.751, 7.478], [1.545, 6.36, 9.687], [0.252, 5.694, 8.96], [4.373, 0.968, 5.9], [9.897, 6.681, 7.959], [2.63, 5.498, 6.016], [7.326, 7.43, 13.599], [3.447, 0.871, 8.901], [5.508, 9.174, 10.424], [0.632, 10.003, 10.119], [2.848, 4.754, 13.144], [8.762, 5.95, 12.2], [7.42, 2.819, 6.72], [1.883, 1.278, 8.718], [0.835, 5.939, 12.182], [0.444, 3.66, 5.91], [4.423, 2.023, 8.337], [1.805, 4.212, 6.642], [0.62, 0.262, 8.718], [6.09, 1.057, 11.442], [3.784, 10.035, 8.04], [9.432, 7.019, 6.419], [6.34, 7.835, 6.886], [3.032, 0.353, 14.529], [9.929, 4.939, 10.13], [8.391, 7.529, 12.356], [4.959, 9.034, 15.067], [8.34, 2.939, 5.312], [7.462, 1.465, 7.653], [9.638, 8.481, 12.711], [3.68, 0.538, 10.495], [3.218, 3.484, 12.153], [10.039, 5.067, 11.759], [4.587, 10.477, 14.384], [3.541, 6.37, 7.065], [8.438, 3.956, 7.396], [7.737, 10.217, 9.475], [2.795, 9.296, 5.742], [7.563, 1.594, 11.754], [5.598, 9.187, 6.322], [8.574, 0.463, 12.19], [0.24, 7.899, 5.876], [8.916, 3.13, 13.74], [7.76, 3.239, 20.67], [2.252, 2.192, 12.586], [2.248, 6.766, 18.488], [1.214, 5.05, 18.896], [7.759, 10.24, 20.67], [3.921, 1.486, 21.167], [4.105, 10.272, 17.196], [1.255, 6.734, 22.262], [7.803, 1.488, 22.627], [10.287, 6.736, 20.868], [10.286, 3.236, 20.87], [10.252, 4.912, 17.493], [2.55, 4.985, 22.638], [1.256, 3.234, 22.263], [1.017, 0.217, 17.433], [6.517, 8.622, 18.257], [8.918, 1.51, 19.081], [7.803, 4.987, 22.625], [6.51, 3.234, 22.257], [3.845, 8.351, 18.995], [9.173, 4.986, 21.155], [2.542, 3.411, 18.54], [5.094, 4.885, 16.895], [7.788, 10.318, 18.556], [0.109, 1.485, 22.683], [0.909, 3.122, 17.41], [8.724, 6.254, 16.663], [5.363, 1.484, 22.688], [8.623, 4.435, 14.626], [4.647, 9.953, 12.791], [1.256, 10.234, 22.263], [0.109, 4.986, 22.684], [2.509, 6.738, 20.681], [9.001, 3.227, 17.064], [7.435, 6.0, 14.995], [8.927, 5.053, 18.992], [7.58, 3.076, 18.474], [10.286, 10.235, 20.872], [8.976, 10.415, 16.938], [3.728, 3.394, 16.927], [5.034, 10.235, 20.875], [6.51, 6.734, 22.256], [2.55, 1.488, 22.639], [5.362, 8.484, 22.688], [4.912, 8.411, 16.997], [9.173, 1.485, 21.155], [3.362, 1.575, 19.035], [2.508, 3.24, 20.68], [7.76, 6.739, 20.67], [7.667, 6.794, 18.303], [3.751, 6.716, 17.027], [2.551, 8.487, 22.637], [3.922, 8.485, 21.165], [9.032, 8.421, 18.823], [10.445, 8.858, 17.159], [5.363, 4.985, 22.688], [7.802, 8.486, 22.624], [6.306, 6.833, 16.52], [2.646, 10.21, 18.545], [10.276, 1.656, 16.488], [0.108, 8.484, 22.685], [5.034, 3.235, 20.875], [6.459, 1.253, 18.342], [6.51, 10.234, 22.257], [9.174, 8.485, 21.154], [0.024, 9.079, 15.229], [6.288, 3.293, 16.97], [6.33, 5.296, 18.568], [5.034, 6.734, 20.873], [3.921, 4.984, 21.166], [2.508, 10.241, 20.681], [3.746, 5.076, 19.025], [9.619, 9.698, 11.094], [5.022, 1.656, 16.956], [1.636, 0.506, 11.29], [5.737, 3.031, 13.985], [5.788, 4.851, 14.925], [9.941, 3.622, 12.536], [4.962, 6.511, 19.117], [9.538, 10.359, 13.767], [0.97, 8.571, 13.589], [4.41, 8.036, 13.437], [9.206, 1.784, 14.615], [0.707, 6.745, 17.08], [1.369, 8.583, 18.643], [5.43, 1.247, 14.919]]}, "structure_after_r2SCAN": {"cell_angstrom": [10.5, 10.5, 28.0], "elements": "O O O O O O Si O Si Si Si O O O O O Si Si Si O O O O O O Si Si Si O O O Si O O O O Si O O O O Si O O O O Si Si O O Si Si O O Si O O O O O Si Si Si Si O O O Si O O O Si O O Hf O O Hf O Hf O O O Hf O Hf O O O O Hf O Hf Hf Hf Hf O O O O O O Hf O O O Hf O Hf O O O O Hf O O Hf Hf O O O Hf O O Hf O Hf O O O Hf Hf O O O Hf Hf O O O O Hf O O Li Mg Li Mg O O Li Mg Mg Li O O O O", "tags": "10111001101101000101001001100010000101111001000010001111001111100101010121112212222122111221211121121122211112112222121221122112211122122111222111111111111111", "positions_angstrom": [[7.995, 2.365, 10.265], [5.072, 6.774, 6.61], [4.71, 3.255, 12.352], [7.452, 2.924, 12.838], [2.598, 7.659, 13.292], [7.881, 7.636, 6.272], [1.552, 8.604, 6.615], [7.829, 8.071, 10.843], [2.941, 5.545, 9.819], [4.148, 9.952, 6.447], [6.938, 8.841, 9.741], [3.472, 6.445, 11.105], [2.979, 3.093, 6.517], [0.904, 0.245, 13.028], [3.766, 5.393, 8.339], [9.77, 1.144, 8.704], [4.413, 2.364, 6.748], [4.995, 10.535, 11.243], [8.202, 1.289, 9.108], [2.81, 4.069, 10.55], [1.189, 4.68, 8.099], [5.832, 3.13, 6.44], [1.104, 2.175, 14.969], [2.469, 7.542, 7.479], [9.342, 5.638, 5.551], [2.456, 6.317, 12.429], [1.794, 1.384, 13.77], [9.357, 4.074, 5.998], [6.7, 7.83, 8.464], [0.802, 9.751, 7.478], [1.535, 6.4, 9.655], [0.252, 5.694, 8.96], [4.373, 0.968, 5.9], [9.897, 6.681, 7.959], [2.63, 5.498, 6.016], [7.306, 7.686, 13.514], [3.447, 0.871, 8.901], [5.52, 9.235, 10.434], [0.635, 10.018, 10.126], [2.844, 4.894, 13.109], [8.782, 6.103, 12.236], [7.42, 2.819, 6.72], [1.883, 1.278, 8.718], [0.842, 6.092, 12.167], [0.444, 3.66, 5.91], [4.423, 2.023, 8.337], [1.805, 4.212, 6.642], [0.62, 0.262, 8.718], [6.061, 1.2, 11.323], [3.784, 10.035, 8.04], [9.432, 7.019, 6.419], [6.34, 7.835, 6.886], [3.016, 0.563, 14.463], [9.919, 5.008, 10.156], [8.412, 7.686, 12.31], [4.998, 9.312, 15.002], [8.34, 2.939, 5.312], [7.462, 1.465, 7.653], [9.653, 8.64, 12.643], [3.655, 0.57, 10.487], [3.214, 3.624, 12.115], [10.048, 5.212, 11.77], [4.583, 10.737, 14.315], [3.541, 6.37, 7.065], [8.438, 3.956, 7.396], [7.732, 10.236, 9.463], [2.795, 9.296, 5.742], [7.524, 1.725, 11.7], [5.598, 9.187, 6.322], [8.504, 0.583, 12.181], [0.24, 7.899, 5.876], [8.842, 3.317, 13.682], [7.731, 3.606, 20.513], [2.245, 2.342, 12.513], [2.235, 7.104, 18.343], [1.206, 5.389, 18.755], [7.73, 10.607, 20.514], [3.892, 1.852, 21.011], [4.098, 10.606, 17.067], [1.226, 7.101, 22.106], [7.774, 1.854, 22.471], [10.258, 7.103, 20.712], [10.258, 3.603, 20.714], [10.248, 5.25, 17.359], [2.521, 5.352, 22.482], [1.227, 3.601, 22.106], [0.989, 0.547, 17.318], [6.519, 8.973, 18.134], [8.911, 1.863, 18.917], [7.774, 5.354, 22.469], [6.481, 3.601, 22.1], [3.836, 8.706, 18.856], [9.144, 5.352, 20.998], [2.519, 3.754, 18.384], [5.056, 5.222, 16.77], [7.758, 10.677, 18.408], [0.08, 1.852, 22.526], [0.894, 3.459, 17.266], [8.715, 6.564, 16.52], [5.334, 1.851, 22.532], [8.475, 4.619, 14.539], [4.655, 10.134, 12.76], [1.227, 10.601, 22.106], [0.08, 5.353, 22.528], [2.48, 7.105, 20.525], [8.98, 3.581, 16.936], [7.4, 6.26, 14.894], [8.922, 5.416, 18.852], [7.552, 3.449, 18.314], [10.257, 10.601, 20.715], [8.954, 10.722, 16.801], [3.702, 3.732, 16.78], [5.005, 10.602, 20.719], [6.481, 7.1, 22.1], [2.521, 1.855, 22.483], [5.334, 8.85, 22.531], [4.908, 8.731, 16.91], [9.144, 1.852, 20.999], [3.351, 1.927, 18.883], [2.479, 3.606, 20.523], [7.732, 7.106, 20.513], [7.66, 7.127, 18.164], [3.73, 7.052, 16.887], [2.522, 8.854, 22.48], [3.893, 8.851, 21.009], [9.016, 8.763, 18.695], [10.43, 9.18, 17.061], [5.334, 5.351, 22.531], [7.773, 8.853, 22.468], [6.298, 7.147, 16.424], [2.63, 10.563, 18.394], [10.236, 1.971, 16.401], [0.08, 8.85, 22.528], [5.005, 3.602, 20.719], [6.44, 1.61, 18.202], [6.481, 10.6, 22.101], [9.145, 8.852, 20.998], [0.014, 9.309, 15.135], [6.267, 3.634, 16.804], [6.333, 5.606, 18.438], [5.005, 7.101, 20.717], [3.892, 5.351, 21.01], [2.479, 10.608, 20.524], [3.733, 5.419, 18.869], [9.588, 9.83, 11.07], [4.993, 1.991, 16.824], [1.604, 0.632, 11.242], [5.726, 3.328, 13.919], [5.702, 5.199, 14.797], [9.942, 3.778, 12.552], [4.96, 6.844, 18.97], [9.512, 10.537, 13.742], [0.975, 8.747, 13.501], [4.415, 8.251, 13.419], [9.144, 1.994, 14.572], [0.7, 7.081, 16.958], [1.372, 8.921, 18.513], [5.414, 1.525, 14.817]]}, "run_times": ["melt and quench of 2 cells with the learned potential PET-MAD, 64 runs (158 atoms): 2,810 to 4,881 s each on 4 vCPUs (AMD EPYC, Intel Xeon).", "r²SCAN relaxation, 128 runs (158 atoms): 86 to 916 s each on 16 vCPUs (AMD EPYC, Intel Xeon).", "HSE06 single point, 4 runs (158 atoms): 367 to 1,049 s each on 16 vCPUs (AMD EPYC, Intel Xeon)."]}